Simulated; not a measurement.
{"material": "Tl on Cd₂SeTe(110)", "family": "semiconductors under one contact", "design": {"semiconductor": "Cd2SeTe", "face": "(110)", "contact": "Tl"}, "name": "Tl on Cd₂SeTe(110)", "semiconductor": "Cd2SeTe", "semiconductor_face": "(110)", "contact": "Tl", "contact_structure": "hcp", "contact_space_group": "P6_3/mmc", "spin": "none, so any magnetic order is left out", "terminating_element": null, "segregated_element": null, "method": "Periodic cells of alternating semiconductor and contact, each with two interfaces and its own orientation of the contact, which takes the strain. The learned potential PET-MAD chose each cell's endings and arrangement. Our DFT code then relaxed all but the semiconductor's middle in r²SCAN (PAW, 480 eV). A barrier joins r²SCAN's Fermi level to the bulk's HSE06 band edges through the electrostatic potential in that middle, with spin–orbit coupling in the valence edge. It and the interface energy are means of the cell's two interfaces. The interface energy is against the bulk semiconductor and the strained contact, whose strain energy is the learned potential's, at the chemical potentials given, which are in the middle of any range that is left free, and against the pure element for any added atoms. That with no reservoir has each cell at the potentials that favour it least, of those that the two crystals allow with the difference between the two mixed elements held as given. A relaxation has settled once its forces are under 0.12 eV/Å and the next step promises under 0.03 eV, or once they are under 0.35 eV/Å and two steps have gained under 0.03 eV.", "check_against_measurements": {"summary": "The calculated electron barriers were compared with 84 published values, for cleanly laid metals and a few silicides on 16 semiconductors, and their difference between two semiconductors under one contact was 0.42 eV off (root mean square), or 0.38 eV without two partly finished cases. Diamond, SiC, GaN and ZnO were then set aside, as their barriers had been 0.6 to 1.2 eV off in separate checks of changing the contact, and on the other eleven it was 0.30 eV off, against 0.58 eV for predicting none, with barriers that were 0.16 eV too low on average, and nearly 0.4 eV on ZnS, ZnTe and CdTe. The difference between two contacts on one III–V crystal was worse than predicting none, and so was that between two nitrides or other such compounds on Si or Ge. On Ge, counting a later comparison, six of the seven contacts that were calculated under 0.35 eV measure 0.49 to 0.60. The ordered alloys, InAs, GaSb, AlSb, AlP, BP, BAs, BeTe, CdSe, the polar faces of CdS, compound contacts on any of these but Si and Ge, hole barriers, interface energies and the effect of changing the face are unchecked.", "properties": {"electron barrier": {"bar": "missed, with an error in a change of 0.42 eV, against a bar of 0.40 and 1.50 for predicting no change, once two partly finished cases are counted", "least_change_taken_as_resolved": "0.45 eV"}}, "failed": {"a barrier's change between two contacts on one III–V crystal": "an error in a change of 0.22 eV, against a bar of 0.40 and 0.17 for predicting no change", "a barrier's change between two nitrides or other such compounds on Si or Ge": "an error in a change of 0.36 eV, against a bar of 0.40 and 0.26 for predicting no change"}}, "notes": ["every interface is clean and at 0 K; the search lets the outer 3 to 4 Å of each crystal mix, which for a reactive metal can take up most or all of the contact, as that may be only 11 Å thick", "the search is short and can miss the lowest arrangement, and the barriers have no image lowering or band bending", "the k-mesh is shifted to leave out the zone's centre, so states at a band's very edge aren't sampled; a negative barrier means that the Fermi level lies in the band, and its size is rough", "VASP supplied the band edges' small steps from the k-mesh to the true extrema, and the spin–orbit shift", "the two mixed elements' chemical potentials differ as the energies of formation of CdSe and CdTe do, or as nearly as the contact allows", "Cd₂SeTe is an ordered crystal, which stands for the alloy with equal parts", "a parent compound's calculated gap is 0.2 to 0.4 eV too narrow, so this crystal's is probably narrower than the real alloy's"], "caution": "Some of these results are doubtful; see the notes after them.", "electron_barrier_eV": -0.02, "hole_barrier_eV": 1.12, "hse06_band_gap_eV": 1.1, "interface_energy_J_per_m2": 0.23, "interface_energy_with_no_reservoir_J_per_m2": 0.46, "values_are": "means over the cells", "cells_without_a_result": 0, "barrier_standard_error_eV": 0.07, "barrier_standard_error_is": "from the 0.14 eV by which such a contact's cells usually scatter", "chemical_potentials_against_the_elements_eV": {"Cd": -0.55, "Se": -0.95, "Te": -0.55, "Tl": 0.0}, "cells": [{"contact_face": "(0001)", "contact_strains_percent": [3.3, -4.5], "area_angstrom2": 85.4, "formula": "Cd33Se19Te20Tl49", "electron_barrier_eV": 0.08, "hole_barrier_eV": 1.02, "interface_energy_J_per_m2": 0.24, "k_mesh": [4, 2, 1], "largest_force_eV_per_angstrom": 0.055, "relaxation_settled": true, "thickest_mixed_layer_angstrom": 3.4, "contact_atoms": 49, "contact_atoms_over_3.6_angstrom_from_the_semiconductors": 29, "structure_from_the_learned_potential": {"lattice_angstrom": [[0.0, 6.324, 0.0], [-13.502, 0.0, 0.0], [4.921, 0.967, 45.297]], "species": ["Tl", "Tl", "Tl", "Tl", "Tl", "Tl", "Tl", "Tl", "Te", "Tl", "Tl", "Tl", "Tl", "Tl", "Tl", "Se", "Tl", "Tl", "Te", "Te", "Te", "Cd", "Cd", "Cd", "Cd", "Se", "Cd", "Se", "Se", "Te", "Te", "Te", "Cd", "Cd", "Cd", "Se", "Cd", "Se", "Cd", "Se", "Cd", "Cd", "Te", "Cd", "Te", "Cd", "Te", "Se", "Cd", "Se", "Cd", "Se", "Cd", "Cd", "Te", "Cd", "Te", "Cd", "Te", "Se", "Cd", "Se", "Cd", "Se", "Cd", "Cd", "Te", "Cd", "Te", "Cd", "Te", "Se", "Cd", "Se", "Cd", "Se", "Cd", "Cd", "Cd", "Cd", "Te", "Te", "Te", "Se", "Cd", "Se", "Tl", "Se", "Tl", "Tl", "Tl", "Tl", "Te", "Tl", "Tl", "Tl", "Tl", "Tl", "Tl", "Tl", "Tl", "Tl", "Tl", "Tl", "Tl", "Tl", "Tl", "Tl", "Tl", "Tl", "Tl", "Tl", "Tl", "Tl", "Tl", "Tl", "Tl", "Tl", "Tl", "Tl", "Tl"], "cartesian_positions_angstrom": [[-6.955, 1.2, -20.028], [-11.97, 4.461, -19.912], [-10.419, 1.413, -19.918], [-1.81, 4.336, -19.873], [-0.263, 1.25, -19.884], [-3.598, 1.296, -19.807], [-8.486, 4.303, -19.886], [-5.146, 4.524, -19.348], [-8.798, 0.02, -17.37], [-11.964, 6.258, -17.06], [-2.03, 6.082, -17.002], [-13.151, 3.09, -16.998], [-5.923, 1.516, -16.75], [-2.908, 2.89, -16.632], [-9.816, 2.96, -16.417], [-4.767, 5.153, -15.851], [-7.475, 4.73, -14.753], [-0.03, 5.65, -14.008], [-2.142, 1.749, -13.755], [-11.348, 1.747, -13.751], [-6.731, 1.674, -13.533], [-4.326, 0.03, -13.416], [-9.143, 0.432, -12.774], [-2.199, 3.246, -11.344], [-11.397, 3.268, -11.325], [-4.446, 4.784, -11.266], [-6.691, 3.356, -11.221], [-0.034, 4.807, -11.183], [-9.048, 4.715, -11.144], [-11.246, 1.586, -9.056], [-2.247, 1.606, -9.053], [-6.752, 1.58, -9.034], [-4.475, 6.234, -8.984], [-13.506, 6.234, -8.927], [-9.01, 6.213, -8.882], [-9.002, 4.7, -6.713], [-11.268, 3.239, -6.769], [-4.503, 4.746, -6.76], [-6.731, 3.248, -6.755], [-0.006, 4.724, -6.731], [-2.264, 3.251, -6.763], [-9.002, 6.213, -4.5], [-11.252, 1.58, -4.5], [-4.501, 6.213, -4.5], [-6.751, 1.58, -4.5], [0.0, 6.213, -4.5], [-2.25, 1.58, -4.5], [-9.002, 4.744, -2.25], [-11.252, 3.273, -2.25], [-4.501, 4.744, -2.25], [-6.751, 3.273, -2.25], [0.0, 4.744, -2.25], [-2.25, 3.273, -2.25], [-9.002, 6.213, 0.0], [-11.252, 1.58, 0.0], [-4.501, 6.213, 0.0], [-6.751, 1.58, 0.0], [0.0, 6.213, 0.0], [-2.25, 1.58, 0.0], [-9.002, 4.744, 2.25], [-11.252, 3.273, 2.25], [-4.501, 4.744, 2.25], [-6.751, 3.273, 2.25], [0.0, 4.744, 2.25], [-2.25, 3.273, 2.25], [-9.002, 6.213, 4.5], [-11.252, 1.58, 4.5], [-4.501, 6.213, 4.5], [-6.751, 1.58, 4.5], [0.0, 6.213, 4.5], [-2.25, 1.58, 4.5], [-9.001, 4.645, 6.661], [-11.289, 3.235, 6.774], [-4.479, 4.724, 6.736], [-6.712, 3.232, 6.779], [-0.027, 4.719, 6.729], [-2.255, 3.192, 6.814], [-13.454, 6.256, 8.882], [-9.02, 6.119, 8.816], [-4.537, 6.248, 8.905], [-6.81, 1.605, 9.07], [-11.195, 1.627, 9.072], [-2.251, 1.653, 9.185], [-13.421, 4.956, 11.241], [-2.249, 3.714, 11.242], [-4.584, 4.948, 11.258], [-9.004, 1.98, 11.521], [-9.0, 4.961, 11.253], [-5.218, 2.05, 11.898], [-12.877, 1.901, 11.908], [-10.999, 4.643, 13.335], [-7.205, 5.162, 13.53], [-2.183, 2.451, 13.925], [-3.924, 5.889, 14.078], [-0.63, 5.677, 14.18], [-10.704, 1.355, 14.476], [-7.338, 2.003, 14.535], [-3.644, 3.477, 16.711], [-0.162, 3.228, 16.772], [-10.27, 3.66, 16.781], [-5.453, 0.496, 16.974], [-12.24, 0.162, 17.098], [-8.801, 0.37, 17.043], [-6.95, 3.773, 17.168], [-2.093, 0.323, 17.231], [-0.367, 1.569, 19.921], [-12.162, 4.764, 19.865], [-3.795, 1.599, 19.786], [-1.969, 4.565, 19.713], [-7.153, 1.665, 19.812], [-5.34, 4.879, 19.832], [-10.54, 1.695, 19.736], [-8.824, 4.838, 19.848], [-0.294, 3.58, 22.678], [-12.151, 0.345, 22.71], [-3.717, 3.404, 22.477], [-2.01, 0.191, 22.546], [-7.133, 3.56, 22.551], [-5.389, 0.32, 22.696], [-10.474, 3.481, 22.621], [-8.792, 0.392, 22.616]]}, "structure_relaxed_in_r2scan": {"lattice_angstrom": [[0.0, 6.324, 0.0], [-13.502, 0.0, 0.0], [4.9, 0.832, 45.083]], "species": ["Tl", "Tl", "Tl", "Tl", "Tl", "Tl", "Tl", "Tl", "Te", "Tl", "Tl", "Tl", "Tl", "Tl", "Tl", "Se", "Tl", "Tl", "Te", "Te", "Te", "Cd", "Cd", "Cd", "Cd", "Se", "Cd", "Se", "Se", "Te", "Te", "Te", "Cd", "Cd", "Cd", "Se", "Cd", "Se", "Cd", "Se", "Cd", "Cd", "Te", "Cd", "Te", "Cd", "Te", "Se", "Cd", "Se", "Cd", "Se", "Cd", "Cd", "Te", "Cd", "Te", "Cd", "Te", "Se", "Cd", "Se", "Cd", "Se", "Cd", "Cd", "Te", "Cd", "Te", "Cd", "Te", "Se", "Cd", "Se", "Cd", "Se", "Cd", "Cd", "Cd", "Cd", "Te", "Te", "Te", "Se", "Cd", "Se", "Tl", "Se", "Tl", "Tl", "Tl", "Tl", "Te", "Tl", "Tl", "Tl", "Tl", "Tl", "Tl", "Tl", "Tl", "Tl", "Tl", "Tl", "Tl", "Tl", "Tl", "Tl", "Tl", "Tl", "Tl", "Tl", "Tl", "Tl", "Tl", "Tl", "Tl", "Tl", "Tl", "Tl", "Tl"], "cartesian_positions_angstrom": [[-6.928, 1.106, -20.09], [-11.998, 4.422, -19.826], [-10.417, 1.312, -19.928], [-1.863, 4.323, -19.773], [-0.273, 1.275, -19.704], [-3.594, 1.38, -19.754], [-8.542, 4.195, -19.788], [-5.23, 4.552, -19.3], [-8.753, 0.062, -17.391], [-11.882, 6.313, -17.03], [-2.006, 6.067, -17.099], [-13.263, 3.126, -17.023], [-5.905, 1.512, -16.79], [-2.962, 2.845, -16.503], [-9.846, 3.056, -16.627], [-4.739, 5.163, -15.835], [-7.478, 4.674, -14.819], [-0.022, 5.66, -13.996], [-2.143, 1.712, -13.669], [-11.31, 1.776, -13.805], [-6.731, 1.652, -13.535], [-4.349, 0.016, -13.393], [-9.146, 0.436, -12.784], [-2.191, 3.257, -11.319], [-11.383, 3.256, -11.379], [-4.452, 4.769, -11.235], [-6.695, 3.346, -11.249], [-0.017, 4.794, -11.172], [-9.043, 4.718, -11.153], [-11.25, 1.599, -9.066], [-2.251, 1.597, -9.028], [-6.765, 1.592, -9.03], [-4.493, 6.235, -8.986], [-13.502, 6.224, -8.935], [-9.021, 6.212, -8.902], [-9.004, 4.712, -6.715], [-11.266, 3.249, -6.778], [-4.505, 4.75, -6.752], [-6.735, 3.262, -6.759], [-0.003, 4.728, -6.721], [-2.262, 3.267, -6.765], [-9.002, 6.213, -4.5], [-11.252, 1.58, -4.5], [-4.501, 6.213, -4.5], [-6.751, 1.58, -4.5], [0.0, 6.213, -4.5], [-2.25, 1.58, -4.5], [-9.002, 4.744, -2.25], [-11.252, 3.273, -2.25], [-4.501, 4.744, -2.25], [-6.751, 3.273, -2.25], [0.0, 4.744, -2.25], [-2.25, 3.273, -2.25], [-9.002, 6.213, 0.0], [-11.252, 1.58, 0.0], [-4.501, 6.213, 0.0], [-6.751, 1.58, 0.0], [0.0, 6.213, 0.0], [-2.25, 1.58, 0.0], [-9.002, 4.744, 2.25], [-11.252, 3.273, 2.25], [-4.501, 4.744, 2.25], [-6.751, 3.273, 2.25], [0.0, 4.744, 2.25], [-2.25, 3.273, 2.25], [-9.002, 6.213, 4.5], [-11.252, 1.58, 4.5], [-4.501, 6.213, 4.5], [-6.751, 1.58, 4.5], [0.0, 6.213, 4.5], [-2.25, 1.58, 4.5], [-8.996, 4.653, 6.651], [-11.284, 3.248, 6.778], [-4.47, 4.728, 6.732], [-6.71, 3.245, 6.783], [-0.024, 4.729, 6.731], [-2.246, 3.208, 6.82], [-13.43, 6.246, 8.907], [-9.015, 6.132, 8.814], [-4.559, 6.251, 8.905], [-6.813, 1.622, 9.066], [-11.189, 1.632, 9.061], [-2.244, 1.658, 9.183], [-13.384, 4.937, 11.27], [-2.238, 3.713, 11.279], [-4.564, 4.993, 11.286], [-9.018, 1.923, 11.61], [-9.004, 4.956, 11.254], [-5.154, 2.011, 11.861], [-12.875, 1.861, 11.911], [-10.969, 4.881, 13.34], [-7.03, 5.052, 13.346], [-2.111, 2.52, 13.987], [-3.878, 6.033, 14.129], [-0.661, 5.599, 14.2], [-10.754, 1.672, 14.726], [-7.307, 1.894, 14.682], [-3.765, 3.475, 16.618], [-0.231, 3.28, 16.879], [-10.404, 3.633, 17.134], [-5.529, 0.416, 16.999], [-12.185, 0.096, 17.128], [-8.842, 0.274, 17.062], [-7.082, 3.772, 17.143], [-2.058, 0.306, 17.251], [-0.303, 1.662, 19.881], [-12.169, 4.799, 19.95], [-3.73, 1.678, 19.604], [-1.952, 4.62, 19.648], [-7.079, 1.718, 19.748], [-5.265, 4.884, 19.698], [-10.478, 1.675, 19.783], [-8.76, 4.898, 19.953], [-0.333, 3.59, 22.637], [-12.249, 0.334, 22.676], [-3.764, 3.285, 22.331], [-2.106, 0.069, 22.352], [-7.15, 3.444, 22.527], [-5.449, 0.193, 22.504], [-10.485, 3.469, 22.562], [-8.864, 0.423, 22.628]]}}, {"contact_face": "(0001)", "contact_strains_percent": [0.8, -5.1], "area_angstrom2": 113.9, "formula": "Cd49Se27Te29Tl66", "electron_barrier_eV": 0.02, "hole_barrier_eV": 1.08, "interface_energy_J_per_m2": 0.21, "rough_electron_barriers_at_the_semiconductors_upper_and_lower_faces_from_the_field_in_its_middle_eV": [-0.04, 0.08], "k_mesh": [4, 2, 1], "largest_force_eV_per_angstrom": 0.048, "relaxation_settled": true, "thickest_mixed_layer_angstrom": 3.2, "contact_atoms": 66, "contact_atoms_over_3.6_angstrom_from_the_semiconductors": 46, "structure_from_the_learned_potential": {"lattice_angstrom": [[9.002, 0.0, 0.0], [0.0, 12.648, 0.0], [0.159, 5.946, 48.068]], "species": ["Tl", "Tl", "Tl", "Tl", "Tl", "Tl", "Tl", "Tl", "Tl", "Tl", "Tl", "Se", "Tl", "Tl", "Tl", "Tl", "Tl", "Tl", "Tl", "Tl", "Te", "Tl", "Tl", "Tl", "Te", "Te", "Te", "Te", "Cd", "Cd", "Cd", "Cd", "Se", "Cd", "Se", "Cd", "Se", "Se", "Te", "Te", "Te", "Te", "Cd", "Cd", "Cd", "Cd", "Se", "Cd", "Se", "Cd", "Se", "Cd", "Se", "Cd", "Cd", "Te", "Cd", "Te", "Cd", "Te", "Cd", "Te", "Se", "Cd", "Se", "Cd", "Se", "Cd", "Se", "Cd", "Cd", "Te", "Cd", "Te", "Cd", "Te", "Cd", "Te", "Se", "Cd", "Se", "Cd", "Se", "Cd", "Se", "Cd", "Cd", "Te", "Cd", "Te", "Cd", "Te", "Cd", "Te", "Se", "Cd", "Se", "Cd", "Se", "Cd", "Se", "Cd", "Cd", "Cd", "Cd", "Te", "Te", "Cd", "Te", "Te", "Se", "Se", "Cd", "Cd", "Se", "Se", "Cd", "Cd", "Cd", "Cd", "Cd", "Te", "Te", "Te", "Te", "Tl", "Tl", "Se", "Tl", "Se", "Tl", "Tl", "Tl", "Tl", "Tl", "Tl", "Tl", "Tl", "Tl", "Tl", "Tl", "Tl", "Tl", "Tl", "Tl", "Tl", "Tl", "Tl", "Tl", "Tl", "Tl", "Tl", "Tl", "Tl", "Tl", "Tl", "Tl", "Tl", "Tl", "Tl", "Tl", "Tl", "Tl", "Tl", "Tl", "Tl", "Tl", "Tl", "Tl", "Tl", "Tl"], "cartesian_positions_angstrom": [[5.441, 7.195, -19.959], [0.333, 11.783, -19.813], [1.447, 2.609, -19.695], [7.993, 4.866, -19.605], [2.881, 9.587, -19.854], [2.092, 6.141, -19.675], [6.164, 10.416, -19.632], [8.748, 8.376, -19.781], [7.068, 1.58, -19.414], [3.88, 0.328, -19.479], [4.655, 3.975, -19.183], [2.94, 11.096, -17.196], [3.663, 7.742, -16.998], [1.023, 0.769, -16.936], [7.117, 6.949, -17.014], [6.744, 12.047, -16.846], [1.799, 4.472, -16.744], [7.6, 3.236, -16.305], [4.294, 1.701, -16.143], [0.499, 9.553, -16.333], [4.881, 4.89, -15.812], [4.396, 10.475, -14.536], [8.927, 5.872, -14.05], [9.033, 11.929, -13.909], [6.771, 8.3, -13.824], [2.281, 8.12, -13.764], [2.152, 1.711, -13.68], [6.8, 1.528, -13.611], [4.628, 6.472, -13.334], [4.401, 0.41, -12.676], [6.823, 3.292, -11.339], [2.194, 3.373, -11.327], [4.529, 4.766, -11.297], [6.844, 9.595, -11.286], [8.984, 4.845, -11.262], [2.185, 9.541, -11.268], [0.035, 11.099, -11.134], [4.491, 11.023, -11.038], [2.278, 1.638, -9.074], [6.754, 1.611, -9.057], [6.744, 7.899, -9.05], [2.269, 7.858, -9.034], [4.524, 6.171, -8.99], [8.993, 6.213, -8.949], [0.026, 12.608, -8.916], [4.509, 12.582, -8.818], [9.008, 11.059, -6.744], [6.77, 9.561, -6.771], [8.999, 4.724, -6.737], [6.75, 3.252, -6.759], [4.499, 11.016, -6.697], [2.236, 9.551, -6.776], [4.504, 4.728, -6.745], [2.252, 3.255, -6.758], [9.002, 12.537, -4.5], [6.751, 7.905, -4.5], [9.002, 6.213, -4.5], [6.751, 1.58, -4.5], [4.501, 12.537, -4.5], [2.25, 7.905, -4.5], [4.501, 6.213, -4.5], [2.25, 1.58, -4.5], [9.002, 11.068, -2.25], [6.751, 9.598, -2.25], [9.002, 4.744, -2.25], [6.751, 3.273, -2.25], [4.501, 11.068, -2.25], [2.25, 9.598, -2.25], [4.501, 4.744, -2.25], [2.25, 3.273, -2.25], [9.002, 12.537, 0.0], [6.751, 7.905, 0.0], [9.002, 6.213, 0.0], [6.751, 1.58, 0.0], [4.501, 12.537, 0.0], [2.25, 7.905, 0.0], [4.501, 6.213, 0.0], [2.25, 1.58, 0.0], [9.002, 11.068, 2.25], [6.751, 9.598, 2.25], [9.002, 4.744, 2.25], [6.751, 3.273, 2.25], [4.501, 11.068, 2.25], [2.25, 9.598, 2.25], [4.501, 4.744, 2.25], [2.25, 3.273, 2.25], [9.002, 12.537, 4.5], [6.751, 7.905, 4.5], [9.002, 6.213, 4.5], [6.751, 1.58, 4.5], [4.501, 12.537, 4.5], [2.25, 7.905, 4.5], [4.501, 6.213, 4.5], [2.25, 1.58, 4.5], [8.999, 11.045, 6.73], [6.752, 9.564, 6.76], [8.995, 4.74, 6.758], [6.753, 3.257, 6.757], [4.496, 11.043, 6.727], [2.245, 9.562, 6.762], [4.497, 4.717, 6.736], [2.239, 3.26, 6.755], [4.501, -0.024, 8.853], [0.004, -0.031, 8.875], [-0.008, 6.209, 8.998], [2.274, 7.846, 9.007], [6.718, 7.856, 9.01], [4.501, 6.114, 9.008], [6.755, 1.64, 9.072], [2.248, 1.646, 9.07], [4.485, 11.101, 11.108], [0.0, 11.123, 11.091], [6.804, 9.652, 11.151], [2.183, 9.626, 11.157], [4.503, 4.664, 11.282], [-0.015, 4.789, 11.327], [2.19, 3.246, 11.417], [6.802, 3.213, 11.438], [4.46, 0.433, 12.871], [4.518, 6.27, 13.375], [-0.001, 6.275, 13.512], [6.739, 8.134, 13.583], [2.272, 8.105, 13.583], [6.851, 1.518, 13.715], [2.096, 1.574, 13.712], [-0.007, 11.847, 13.915], [4.525, 10.271, 14.511], [4.532, 4.996, 15.733], [0.063, 9.153, 16.058], [-0.065, 5.465, 16.04], [6.845, 3.161, 16.482], [2.093, 3.317, 16.474], [4.247, 0.791, 16.958], [6.403, 7.1, 16.818], [2.589, 6.976, 16.84], [0.686, 0.076, 17.199], [6.615, 11.198, 17.29], [3.125, 10.322, 17.525], [5.369, 2.418, 19.676], [0.378, 6.936, 19.592], [8.746, 3.478, 19.513], [2.973, 4.734, 19.734], [6.869, 9.135, 19.84], [2.188, 1.172, 19.867], [3.697, 8.111, 19.983], [7.705, 0.178, 19.929], [0.955, 10.346, 19.88], [6.184, 5.733, 19.928], [4.561, 11.559, 20.12], [1.591, 8.42, 22.67], [7.33, 7.307, 22.758], [4.106, 6.16, 22.781], [2.331, 11.816, 22.664], [8.044, 10.73, 22.744], [4.877, 9.576, 22.826], [3.218, 2.798, 22.59], [-0.024, 1.562, 22.59], [5.629, 0.479, 22.764], [0.779, 5.045, 22.524], [6.558, 3.839, 22.598], [3.667, 8.215, 25.654], [0.353, 7.101, 25.522], [6.181, 5.891, 25.703], [4.394, 11.588, 25.546], [1.15, 10.472, 25.557], [6.878, 9.33, 25.748], [5.273, 2.537, 25.415], [2.021, 1.277, 25.362], [7.751, 0.136, 25.496], [2.798, 4.858, 25.531], [8.573, 3.588, 25.37]]}, "structure_relaxed_in_r2scan": {"lattice_angstrom": [[9.002, 0.0, 0.0], [0.0, 12.648, 0.0], [0.112, 5.86, 48.021]], "species": ["Tl", "Tl", "Tl", "Tl", "Tl", "Tl", "Tl", "Tl", "Tl", "Tl", "Tl", "Se", "Tl", "Tl", "Tl", "Tl", "Tl", "Tl", "Tl", "Tl", "Te", "Tl", "Tl", "Tl", "Te", "Te", "Te", "Te", "Cd", "Cd", "Cd", "Cd", "Se", "Cd", "Se", "Cd", "Se", "Se", "Te", "Te", "Te", "Te", "Cd", "Cd", "Cd", "Cd", "Se", "Cd", "Se", "Cd", "Se", "Cd", "Se", "Cd", "Cd", "Te", "Cd", "Te", "Cd", "Te", "Cd", "Te", "Se", "Cd", "Se", "Cd", "Se", "Cd", "Se", "Cd", "Cd", "Te", "Cd", "Te", "Cd", "Te", "Cd", "Te", "Se", "Cd", "Se", "Cd", "Se", "Cd", "Se", "Cd", "Cd", "Te", "Cd", "Te", "Cd", "Te", "Cd", "Te", "Se", "Cd", "Se", "Cd", "Se", "Cd", "Se", "Cd", "Cd", "Cd", "Cd", "Te", "Te", "Cd", "Te", "Te", "Se", "Se", "Cd", "Cd", "Se", "Se", "Cd", "Cd", "Cd", "Cd", "Cd", "Te", "Te", "Te", "Te", "Tl", "Tl", "Se", "Tl", "Se", "Tl", "Tl", "Tl", "Tl", "Tl", "Tl", "Tl", "Tl", "Tl", "Tl", "Tl", "Tl", "Tl", "Tl", "Tl", "Tl", "Tl", "Tl", "Tl", "Tl", "Tl", "Tl", "Tl", "Tl", "Tl", "Tl", "Tl", "Tl", "Tl", "Tl", "Tl", "Tl", "Tl", "Tl", "Tl", "Tl", "Tl", "Tl", "Tl", "Tl", "Tl"], "cartesian_positions_angstrom": [[5.439, 7.131, -20.041], [0.383, 11.791, -19.836], [1.39, 2.639, -19.745], [8.002, 4.924, -19.396], [2.917, 9.589, -19.865], [2.114, 6.172, -19.787], [6.207, 10.431, -19.57], [8.73, 8.34, -19.8], [7.086, 1.615, -19.356], [3.845, 0.302, -19.479], [4.577, 3.96, -19.259], [2.897, 11.141, -17.112], [3.59, 7.741, -17.046], [0.962, 0.797, -16.972], [6.926, 7.136, -16.962], [6.701, 12.072, -16.822], [1.767, 4.526, -16.785], [7.578, 3.364, -16.184], [4.222, 1.722, -16.269], [0.51, 9.529, -16.454], [4.8, 4.912, -15.804], [4.479, 10.423, -14.575], [9.01, 5.907, -14.024], [9.084, 11.845, -13.902], [6.826, 8.218, -13.731], [2.311, 8.132, -13.742], [2.169, 1.639, -13.678], [6.845, 1.49, -13.617], [4.623, 6.457, -13.319], [4.442, 0.397, -12.693], [6.847, 3.275, -11.376], [2.22, 3.339, -11.371], [4.547, 4.737, -11.28], [6.854, 9.605, -11.258], [9.013, 4.807, -11.251], [2.202, 9.545, -11.265], [0.047, 11.081, -11.096], [4.508, 11.017, -11.034], [2.282, 1.639, -9.068], [6.756, 1.614, -9.056], [6.752, 7.877, -9.03], [2.274, 7.848, -9.022], [4.525, 6.151, -8.998], [9.001, 6.182, -8.965], [0.028, 12.602, -8.913], [4.508, 12.576, -8.831], [9.012, 11.057, -6.728], [6.774, 9.57, -6.778], [9.007, 4.723, -6.724], [6.758, 3.261, -6.768], [4.505, 11.02, -6.693], [2.242, 9.562, -6.783], [4.512, 4.728, -6.733], [2.26, 3.266, -6.766], [9.002, 12.537, -4.5], [6.751, 7.905, -4.5], [9.002, 6.213, -4.5], [6.751, 1.58, -4.5], [4.501, 12.537, -4.5], [2.25, 7.905, -4.5], [4.501, 6.213, -4.5], [2.25, 1.58, -4.5], [9.002, 11.068, -2.25], [6.751, 9.598, -2.25], [9.002, 4.744, -2.25], [6.751, 3.273, -2.25], [4.501, 11.068, -2.25], [2.25, 9.598, -2.25], [4.501, 4.744, -2.25], [2.25, 3.273, -2.25], [9.002, 12.537, 0.0], [6.751, 7.905, 0.0], [9.002, 6.213, 0.0], [6.751, 1.58, 0.0], [4.501, 12.537, 0.0], [2.25, 7.905, 0.0], [4.501, 6.213, 0.0], [2.25, 1.58, 0.0], [9.002, 11.068, 2.25], [6.751, 9.598, 2.25], [9.002, 4.744, 2.25], [6.751, 3.273, 2.25], [4.501, 11.068, 2.25], [2.25, 9.598, 2.25], [4.501, 4.744, 2.25], [2.25, 3.273, 2.25], [9.002, 12.537, 4.5], [6.751, 7.905, 4.5], [9.002, 6.213, 4.5], [6.751, 1.58, 4.5], [4.501, 12.537, 4.5], [2.25, 7.905, 4.5], [4.501, 6.213, 4.5], [2.25, 1.58, 4.5], [8.999, 11.05, 6.724], [6.754, 9.574, 6.764], [8.997, 4.742, 6.75], [6.751, 3.272, 6.758], [4.497, 11.042, 6.718], [2.241, 9.572, 6.765], [4.498, 4.727, 6.733], [2.243, 3.275, 6.755], [4.496, -0.033, 8.853], [-0.004, -0.041, 8.891], [-0.008, 6.199, 9.003], [2.269, 7.85, 9.003], [6.72, 7.854, 9.002], [4.496, 6.118, 9.017], [6.749, 1.645, 9.058], [2.243, 1.645, 9.052], [4.492, 11.09, 11.081], [-0.006, 11.104, 11.085], [6.796, 9.638, 11.167], [2.191, 9.634, 11.169], [4.499, 4.671, 11.278], [-0.006, 4.776, 11.307], [2.197, 3.234, 11.422], [6.799, 3.226, 11.436], [4.481, 0.418, 12.852], [4.506, 6.26, 13.403], [0.012, 6.275, 13.5], [6.74, 8.1, 13.562], [2.277, 8.109, 13.568], [6.858, 1.531, 13.695], [2.11, 1.544, 13.683], [-0.024, 11.86, 13.905], [4.545, 10.3, 14.555], [4.524, 5.045, 15.779], [0.02, 9.165, 16.035], [-0.024, 5.458, 16.022], [6.895, 3.182, 16.492], [2.11, 3.258, 16.461], [4.373, 0.83, 17.148], [6.432, 7.087, 16.894], [2.554, 7.001, 16.848], [0.706, 0.074, 17.192], [6.548, 11.102, 17.285], [3.196, 10.388, 17.62], [5.356, 2.5, 19.79], [0.389, 6.965, 19.608], [8.715, 3.502, 19.538], [2.964, 4.688, 19.777], [6.856, 9.155, 19.928], [2.14, 1.146, 19.928], [3.691, 8.041, 19.982], [7.687, 0.141, 19.822], [0.93, 10.313, 19.837], [6.213, 5.766, 20.004], [4.578, 11.595, 20.203], [1.649, 8.427, 22.636], [7.324, 7.272, 22.807], [4.075, 6.119, 22.813], [2.252, 11.815, 22.674], [8.008, 10.742, 22.754], [4.868, 9.499, 22.829], [3.199, 2.744, 22.643], [-0.06, 1.59, 22.56], [5.656, 0.549, 22.745], [0.774, 5.011, 22.452], [6.536, 3.892, 22.667], [3.675, 8.206, 25.686], [0.35, 7.056, 25.404], [6.157, 5.95, 25.778], [4.407, 11.568, 25.325], [1.129, 10.4, 25.495], [6.92, 9.391, 25.818], [5.274, 2.598, 25.469], [2.02, 1.263, 25.336], [7.758, 0.156, 25.453], [2.759, 4.842, 25.481], [8.559, 3.588, 25.338]]}}, {"contact_face": "(0001)", "contact_strains_percent": [3.3, 1.9], "area_angstrom2": 113.9, "formula": "Cd47Se24Te28Tl59", "electron_barrier_eV": -0.07, "hole_barrier_eV": 1.16, "interface_energy_J_per_m2": 0.24, "rough_electron_barriers_at_the_semiconductors_upper_and_lower_faces_from_the_field_in_its_middle_eV": [-0.25, 0.12], "k_mesh": [4, 2, 1], "largest_force_eV_per_angstrom": 0.079, "relaxation_settled": true, "thickest_mixed_layer_angstrom": 2.1, "contact_atoms": 59, "contact_atoms_over_3.6_angstrom_from_the_semiconductors": 42, "structure_from_the_learned_potential": {"lattice_angstrom": [[0.0, 6.324, 0.0], [-18.003, 0.0, 0.0], [4.613, 1.03, 44.698]], "species": ["Tl", "Tl", "Tl", "Tl", "Tl", "Tl", "Tl", "Tl", "Tl", "Tl", "Tl", "Tl", "Tl", "Tl", "Tl", "Tl", "Tl", "Te", "Tl", "Tl", "Te", "Tl", "Te", "Te", "Te", "Cd", "Cd", "Cd", "Cd", "Cd", "Cd", "Se", "Se", "Se", "Se", "Te", "Te", "Te", "Te", "Cd", "Cd", "Cd", "Cd", "Se", "Cd", "Se", "Cd", "Se", "Cd", "Se", "Cd", "Cd", "Te", "Cd", "Te", "Cd", "Te", "Cd", "Te", "Se", "Cd", "Se", "Cd", "Se", "Cd", "Se", "Cd", "Cd", "Te", "Cd", "Te", "Cd", "Te", "Cd", "Te", "Se", "Cd", "Se", "Cd", "Se", "Cd", "Se", "Cd", "Cd", "Te", "Cd", "Te", "Cd", "Te", "Cd", "Te", "Se", "Cd", "Se", "Cd", "Se", "Cd", "Se", "Cd", "Cd", "Cd", "Cd", "Cd", "Te", "Te", "Te", "Te", "Cd", "Se", "Se", "Se", "Se", "Cd", "Cd", "Cd", "Tl", "Tl", "Cd", "Te", "Te", "Te", "Tl", "Tl", "Tl", "Tl", "Tl", "Tl", "Tl", "Tl", "Tl", "Tl", "Tl", "Tl", "Tl", "Tl", "Tl", "Tl", "Tl", "Tl", "Tl", "Tl", "Tl", "Tl", "Tl", "Tl", "Tl", "Tl", "Tl", "Tl", "Tl", "Tl", "Tl", "Tl", "Tl", "Tl", "Tl", "Tl", "Tl"], "cartesian_positions_angstrom": [[-5.043, -0.149, -19.179], [-10.958, 3.059, -18.891], [-7.291, 3.68, -19.233], [-17.792, 3.997, -19.305], [-16.434, 0.794, -19.486], [-14.424, 3.684, -19.276], [-13.18, 0.538, -19.006], [-8.432, 0.59, -18.657], [-1.751, 0.596, -18.607], [-3.022, 3.656, -18.428], [-10.965, 5.824, -16.927], [-6.62, 5.318, -16.256], [-15.331, 5.566, -16.589], [-5.45, 2.116, -16.81], [-17.489, 2.13, -16.326], [-9.12, 2.886, -16.02], [-13.36, 2.672, -16.035], [-0.53, 5.122, -15.924], [-3.475, 4.489, -15.003], [-9.072, 5.806, -13.916], [-11.236, 1.888, -13.783], [-13.263, 5.672, -13.911], [-15.622, 1.647, -13.712], [-6.789, 1.81, -13.71], [-2.278, 1.796, -13.711], [-17.96, 0.049, -13.355], [-4.548, 0.379, -12.872], [-15.681, 3.263, -11.348], [-11.256, 3.263, -11.254], [-6.871, 3.317, -11.279], [-2.197, 3.307, -11.303], [-17.958, 4.772, -11.251], [-4.522, 4.738, -11.155], [-9.054, 4.799, -11.156], [-13.48, 4.751, -11.153], [-15.759, 1.603, -9.065], [-2.245, 1.593, -9.06], [-6.739, 1.589, -9.052], [-11.255, 1.57, -9.024], [-17.987, 6.229, -8.966], [-13.516, 6.231, -8.93], [-8.997, 6.236, -8.906], [-4.492, 6.228, -8.887], [-13.515, 4.725, -6.729], [-15.759, 3.242, -6.77], [-9.003, 4.716, -6.722], [-11.266, 3.248, -6.765], [-4.496, 4.707, -6.719], [-6.759, 3.242, -6.765], [-0.003, 4.736, -6.752], [-2.233, 3.242, -6.765], [-13.502, 6.213, -4.5], [-15.753, 1.58, -4.5], [-9.002, 6.213, -4.5], [-11.252, 1.58, -4.5], [-4.501, 6.213, -4.5], [-6.751, 1.58, -4.5], [0.0, 6.213, -4.5], [-2.25, 1.58, -4.5], [-13.502, 4.744, -2.25], [-15.753, 3.273, -2.25], [-9.002, 4.744, -2.25], [-11.252, 3.273, -2.25], [-4.501, 4.744, -2.25], [-6.751, 3.273, -2.25], [0.0, 4.744, -2.25], [-2.25, 3.273, -2.25], [-13.502, 6.213, 0.0], [-15.753, 1.58, 0.0], [-9.002, 6.213, 0.0], [-11.252, 1.58, 0.0], [-4.501, 6.213, 0.0], [-6.751, 1.58, 0.0], [0.0, 6.213, 0.0], [-2.25, 1.58, 0.0], [-13.502, 4.744, 2.25], [-15.753, 3.273, 2.25], [-9.002, 4.744, 2.25], [-11.252, 3.273, 2.25], [-4.501, 4.744, 2.25], [-6.751, 3.273, 2.25], [0.0, 4.744, 2.25], [-2.25, 3.273, 2.25], [-13.502, 6.213, 4.5], [-15.753, 1.58, 4.5], [-9.002, 6.213, 4.5], [-11.252, 1.58, 4.5], [-4.501, 6.213, 4.5], [-6.751, 1.58, 4.5], [0.0, 6.213, 4.5], [-2.25, 1.58, 4.5], [-13.521, 4.729, 6.733], [-15.76, 3.235, 6.763], [-8.998, 4.709, 6.713], [-11.271, 3.255, 6.752], [-4.496, 4.726, 6.759], [-6.741, 3.245, 6.748], [-0.009, 4.722, 6.756], [-2.251, 3.244, 6.743], [-9.025, 6.265, 8.844], [-13.501, 6.251, 8.908], [-17.909, 6.165, 8.98], [-4.577, 6.17, 8.986], [-2.247, 1.518, 9.025], [-11.259, 1.621, 9.048], [-15.754, 1.623, 9.084], [-6.759, 1.612, 9.061], [-2.215, 3.597, 10.896], [-9.071, 4.756, 11.089], [-13.496, 4.883, 11.197], [-17.945, 4.823, 11.325], [-4.509, 4.814, 11.327], [-6.788, 3.335, 11.303], [-15.612, 3.302, 11.353], [-11.398, 3.276, 11.329], [-0.432, 1.328, 12.634], [-3.936, 1.226, 12.68], [-9.165, 0.298, 12.921], [-6.887, 1.796, 13.728], [-11.275, 1.884, 13.811], [-15.646, 1.902, 13.865], [-13.498, 5.744, 14.051], [-16.978, 4.844, 14.705], [-5.332, 4.866, 14.983], [-8.96, 4.079, 14.751], [-2.167, 3.362, 15.369], [-2.121, 0.18, 15.438], [-4.899, 1.561, 16.757], [-17.066, 2.049, 17.09], [-13.656, 2.517, 16.71], [-8.067, 0.405, 16.975], [-11.576, 5.89, 16.99], [-15.056, 5.513, 17.423], [-0.445, 5.177, 17.962], [-7.014, 3.748, 17.788], [-3.822, 4.944, 18.168], [-10.315, 2.801, 17.364], [-2.062, 1.922, 18.457], [-16.507, 4.41, 20.397], [-14.922, 1.37, 19.884], [-2.037, 4.58, 20.965], [-18.115, 1.399, 20.846], [-6.123, 5.258, 20.589], [-4.693, 1.901, 20.314], [-9.566, 4.875, 19.88], [-8.046, 1.714, 20.166], [-13.097, 4.386, 19.835], [-11.539, 1.32, 19.9], [-16.308, 6.354, 23.143], [-14.742, 3.17, 22.927], [-2.649, 7.151, 22.937], [-18.219, 3.524, 23.591], [-6.084, 6.855, 23.697], [-4.486, 3.681, 23.066], [-9.616, 6.679, 22.728], [-7.914, 3.541, 22.853], [-13.074, 6.498, 22.5], [-11.288, 3.491, 22.475]]}, "structure_relaxed_in_r2scan": {"lattice_angstrom": [[0.0, 6.324, 0.0], [-18.003, 0.0, 0.0], [4.47, 0.987, 44.529]], "species": ["Tl", "Tl", "Tl", "Tl", "Tl", "Tl", "Tl", "Tl", "Tl", "Tl", "Tl", "Tl", "Tl", "Tl", "Tl", "Tl", "Tl", "Te", "Tl", "Tl", "Te", "Tl", "Te", "Te", "Te", "Cd", "Cd", "Cd", "Cd", "Cd", "Cd", "Se", "Se", "Se", "Se", "Te", "Te", "Te", "Te", "Cd", "Cd", "Cd", "Cd", "Se", "Cd", "Se", "Cd", "Se", "Cd", "Se", "Cd", "Cd", "Te", "Cd", "Te", "Cd", "Te", "Cd", "Te", "Se", "Cd", "Se", "Cd", "Se", "Cd", "Se", "Cd", "Cd", "Te", "Cd", "Te", "Cd", "Te", "Cd", "Te", "Se", "Cd", "Se", "Cd", "Se", "Cd", "Se", "Cd", "Cd", "Te", "Cd", "Te", "Cd", "Te", "Cd", "Te", "Se", "Cd", "Se", "Cd", "Se", "Cd", "Se", "Cd", "Cd", "Cd", "Cd", "Cd", "Te", "Te", "Te", "Te", "Cd", "Se", "Se", "Se", "Se", "Cd", "Cd", "Cd", "Tl", "Tl", "Cd", "Te", "Te", "Te", "Tl", "Tl", "Tl", "Tl", "Tl", "Tl", "Tl", "Tl", "Tl", "Tl", "Tl", "Tl", "Tl", "Tl", "Tl", "Tl", "Tl", "Tl", "Tl", "Tl", "Tl", "Tl", "Tl", "Tl", "Tl", "Tl", "Tl", "Tl", "Tl", "Tl", "Tl", "Tl", "Tl", "Tl", "Tl", "Tl", "Tl"], "cartesian_positions_angstrom": [[-5.055, -0.035, -19.26], [-10.82, 3.226, -18.911], [-7.097, 3.596, -19.077], [-17.813, 4.08, -19.245], [-16.353, 0.856, -19.594], [-14.417, 3.65, -19.259], [-12.986, 0.632, -18.879], [-8.561, 0.473, -18.628], [-1.736, 0.676, -18.612], [-3.16, 3.705, -18.428], [-11.02, 5.712, -16.795], [-6.76, 5.272, -16.258], [-15.383, 5.648, -16.791], [-5.3, 1.935, -16.778], [-17.57, 2.137, -16.336], [-9.063, 2.697, -16.066], [-13.399, 2.738, -16.039], [-0.589, 5.144, -15.968], [-3.541, 4.462, -15.062], [-9.144, 5.794, -13.839], [-11.257, 1.915, -13.786], [-13.282, 5.721, -13.912], [-15.667, 1.636, -13.718], [-6.769, 1.753, -13.704], [-2.269, 1.795, -13.697], [-17.982, 0.01, -13.372], [-4.522, 0.332, -12.888], [-15.687, 3.247, -11.378], [-11.288, 3.257, -11.272], [-6.874, 3.293, -11.318], [-2.22, 3.318, -11.317], [-17.971, 4.757, -11.243], [-4.532, 4.73, -11.122], [-9.06, 4.754, -11.105], [-13.505, 4.745, -11.149], [-15.764, 1.603, -9.058], [-2.247, 1.601, -9.056], [-6.745, 1.595, -9.039], [-11.267, 1.561, -9.014], [-17.992, 6.225, -8.987], [-13.528, 6.208, -8.94], [-9.001, 6.228, -8.904], [-4.5, 6.233, -8.888], [-13.517, 4.725, -6.713], [-15.763, 3.255, -6.78], [-9.005, 4.717, -6.703], [-11.267, 3.259, -6.778], [-4.492, 4.713, -6.709], [-6.758, 3.258, -6.772], [-0.001, 4.747, -6.749], [-2.229, 3.256, -6.774], [-13.502, 6.213, -4.5], [-15.753, 1.58, -4.5], [-9.002, 6.213, -4.5], [-11.252, 1.58, -4.5], [-4.501, 6.213, -4.5], [-6.751, 1.58, -4.5], [0.0, 6.213, -4.5], [-2.25, 1.58, -4.5], [-13.502, 4.744, -2.25], [-15.753, 3.273, -2.25], [-9.002, 4.744, -2.25], [-11.252, 3.273, -2.25], [-4.501, 4.744, -2.25], [-6.751, 3.273, -2.25], [0.0, 4.744, -2.25], [-2.25, 3.273, -2.25], [-13.502, 6.213, 0.0], [-15.753, 1.58, 0.0], [-9.002, 6.213, 0.0], [-11.252, 1.58, 0.0], [-4.501, 6.213, 0.0], [-6.751, 1.58, 0.0], [0.0, 6.213, 0.0], [-2.25, 1.58, 0.0], [-13.502, 4.744, 2.25], [-15.753, 3.273, 2.25], [-9.002, 4.744, 2.25], [-11.252, 3.273, 2.25], [-4.501, 4.744, 2.25], [-6.751, 3.273, 2.25], [0.0, 4.744, 2.25], [-2.25, 3.273, 2.25], [-13.502, 6.213, 4.5], [-15.753, 1.58, 4.5], [-9.002, 6.213, 4.5], [-11.252, 1.58, 4.5], [-4.501, 6.213, 4.5], [-6.751, 1.58, 4.5], [0.0, 6.213, 4.5], [-2.25, 1.58, 4.5], [-13.52, 4.73, 6.719], [-15.763, 3.245, 6.774], [-8.992, 4.718, 6.711], [-11.267, 3.272, 6.755], [-4.497, 4.736, 6.752], [-6.736, 3.252, 6.762], [-0.007, 4.729, 6.744], [-2.252, 3.259, 6.748], [-9.015, 6.265, 8.862], [-13.502, 6.232, 8.919], [-17.938, 6.163, 8.988], [-4.563, 6.176, 8.997], [-2.251, 1.527, 8.998], [-11.26, 1.619, 9.03], [-15.758, 1.612, 9.074], [-6.752, 1.625, 9.071], [-2.237, 3.554, 10.929], [-9.056, 4.756, 11.089], [-13.501, 4.855, 11.178], [-17.975, 4.815, 11.306], [-4.495, 4.834, 11.321], [-6.757, 3.353, 11.334], [-15.642, 3.313, 11.347], [-11.394, 3.266, 11.339], [-0.443, 1.299, 12.706], [-3.903, 1.177, 12.857], [-9.117, 0.351, 12.87], [-6.883, 1.842, 13.749], [-11.27, 1.854, 13.784], [-15.639, 1.985, 13.881], [-13.513, 5.754, 14.055], [-16.941, 4.972, 14.695], [-5.363, 4.948, 15.048], [-9.032, 4.112, 14.776], [-2.233, 3.417, 15.642], [-2.011, 0.247, 15.59], [-4.856, 1.613, 16.733], [-17.114, 2.024, 16.885], [-13.56, 2.451, 16.712], [-8.016, 0.345, 17.14], [-11.576, 5.776, 17.024], [-15.145, 5.563, 17.474], [-0.41, 5.103, 17.965], [-6.863, 3.747, 17.955], [-3.759, 5.051, 18.138], [-10.116, 2.792, 17.46], [-2.018, 1.908, 18.497], [-16.508, 4.412, 20.451], [-14.906, 1.388, 19.893], [-2.094, 4.514, 20.844], [-18.185, 1.261, 20.88], [-6.06, 5.319, 20.654], [-4.612, 1.928, 20.32], [-9.512, 4.921, 19.852], [-8.104, 1.712, 20.286], [-13.076, 4.323, 19.651], [-11.55, 1.272, 19.789], [-16.251, 6.369, 23.131], [-14.736, 3.115, 22.867], [-2.803, 6.966, 22.876], [-18.287, 3.53, 23.39], [-6.248, 6.944, 23.516], [-4.426, 3.666, 23.039], [-9.688, 6.656, 22.768], [-7.918, 3.605, 22.824], [-13.053, 6.33, 22.316], [-11.307, 3.444, 22.273]]}}, {"contact_face": "(10-11)", "contact_strains_percent": [1.9, -0.5], "area_angstrom2": 113.9, "formula": "Cd50Se24Te30Tl56", "electron_barrier_eV": -0.11, "hole_barrier_eV": 1.21, "interface_energy_J_per_m2": 0.23, "k_mesh": [4, 4, 1], "largest_force_eV_per_angstrom": 0.041, "relaxation_settled": true, "thickest_mixed_layer_angstrom": 2.0, "contact_atoms": 56, "contact_atoms_over_3.6_angstrom_from_the_semiconductors": 40, "structure_from_the_learned_potential": {"lattice_angstrom": [[9.002, 6.324, 0.0], [-9.002, 6.324, 0.0], [-2.814, -0.499, 45.025]], "species": ["Tl", "Tl", "Tl", "Tl", "Tl", "Tl", "Tl", "Tl", "Tl", "Tl", "Tl", "Tl", "Te", "Tl", "Tl", "Te", "Te", "Tl", "Te", "Te", "Cd", "Cd", "Cd", "Cd", "Cd", "Cd", "Cd", "Se", "Se", "Se", "Se", "Te", "Te", "Te", "Te", "Cd", "Cd", "Cd", "Cd", "Se", "Cd", "Se", "Cd", "Se", "Cd", "Se", "Cd", "Cd", "Te", "Cd", "Te", "Cd", "Te", "Cd", "Te", "Se", "Cd", "Se", "Cd", "Se", "Cd", "Se", "Cd", "Cd", "Te", "Cd", "Te", "Cd", "Te", "Cd", "Te", "Se", "Cd", "Se", "Cd", "Se", "Cd", "Se", "Cd", "Cd", "Te", "Cd", "Te", "Cd", "Te", "Cd", "Te", "Se", "Cd", "Se", "Cd", "Se", "Cd", "Se", "Cd", "Cd", "Cd", "Cd", "Cd", "Te", "Te", "Te", "Te", "Se", "Se", "Se", "Cd", "Cd", "Se", "Cd", "Cd", "Cd", "Cd", "Cd", "Te", "Te", "Te", "Te", "Tl", "Tl", "Tl", "Te", "Tl", "Tl", "Tl", "Tl", "Tl", "Tl", "Tl", "Tl", "Tl", "Tl", "Tl", "Tl", "Tl", "Tl", "Tl", "Tl", "Tl", "Tl", "Tl", "Tl", "Tl", "Tl", "Tl", "Tl", "Tl", "Tl", "Tl", "Tl", "Tl", "Tl", "Tl", "Tl", "Tl", "Tl", "Tl", "Tl", "Tl", "Tl"], "cartesian_positions_angstrom": [[4.001, 10.032, -18.325], [5.273, 3.704, -18.469], [1.878, 3.606, -18.259], [-1.634, 3.561, -18.35], [0.076, 9.974, -18.111], [0.112, 0.932, -17.137], [-1.698, 7.254, -17.26], [1.901, 7.28, -17.203], [5.419, 7.306, -17.04], [-5.191, 7.378, -16.981], [2.269, 10.823, -15.758], [-2.171, 10.753, -15.782], [0.03, 4.842, -15.702], [3.274, 4.434, -15.222], [-3.16, 4.434, -15.202], [-2.217, 1.71, -13.768], [2.225, 1.746, -13.778], [0.012, 12.092, -13.811], [2.257, 8.148, -13.717], [-2.252, 8.123, -13.718], [0.015, 6.429, -13.306], [-4.524, 6.648, -12.976], [4.51, 6.635, -12.993], [2.185, 3.265, -11.367], [-2.185, 3.253, -11.372], [2.191, 9.617, -11.269], [-2.19, 9.613, -11.281], [4.49, 4.724, -11.211], [-4.485, 4.723, -11.212], [-0.003, 4.808, -11.212], [0.0, 11.112, -11.081], [2.27, 1.61, -9.077], [-2.263, 1.613, -9.071], [2.27, 7.901, -9.042], [-2.262, 7.906, -9.044], [4.518, 6.204, -8.933], [-4.502, 6.206, -8.933], [0.003, 6.241, -8.914], [0.004, -0.039, -8.867], [-4.511, 4.722, -6.737], [2.246, 9.565, -6.758], [-0.002, 11.046, -6.724], [-2.25, 9.567, -6.757], [-0.002, 4.717, -6.739], [-2.26, 3.246, -6.76], [4.505, 4.72, -6.736], [2.255, 3.241, -6.764], [-4.501, 6.213, -4.5], [2.25, 7.905, -4.5], [0.0, 12.537, -4.5], [-2.25, 7.905, -4.5], [0.0, 6.213, -4.5], [6.751, 7.905, -4.5], [4.501, 6.213, -4.5], [-6.751, 7.905, -4.5], [-4.501, 4.744, -2.25], [2.25, 9.598, -2.25], [0.0, 11.068, -2.25], [-2.25, 9.598, -2.25], [0.0, 4.744, -2.25], [-2.25, 3.273, -2.25], [4.501, 4.744, -2.25], [2.25, 3.273, -2.25], [-4.501, 6.213, 0.0], [2.25, 7.905, 0.0], [0.0, 12.537, 0.0], [-2.25, 7.905, 0.0], [0.0, 6.213, 0.0], [6.751, 7.905, 0.0], [4.501, 6.213, 0.0], [-6.751, 7.905, 0.0], [-4.501, 4.744, 2.25], [2.25, 9.598, 2.25], [0.0, 11.068, 2.25], [-2.25, 9.598, 2.25], [0.0, 4.744, 2.25], [-2.25, 3.273, 2.25], [4.501, 4.744, 2.25], [2.25, 3.273, 2.25], [-4.501, 6.213, 4.5], [2.25, 7.905, 4.5], [0.0, 12.537, 4.5], [-2.25, 7.905, 4.5], [0.0, 6.213, 4.5], [6.751, 7.905, 4.5], [4.501, 6.213, 4.5], [-6.751, 7.905, 4.5], [-4.501, 4.729, 6.758], [2.249, 9.574, 6.76], [-0.011, 11.04, 6.73], [-2.256, 9.558, 6.764], [0.012, 4.714, 6.73], [-2.247, 3.249, 6.761], [4.502, 4.716, 6.716], [2.26, 3.234, 6.763], [4.508, 6.291, 8.848], [0.007, 12.525, 8.923], [0.009, 6.197, 8.924], [-4.493, 6.22, 8.967], [2.246, 1.572, 9.046], [-2.232, 7.895, 9.046], [-2.224, 1.606, 9.063], [2.236, 7.929, 9.062], [4.507, 4.806, 11.062], [0.059, 11.053, 11.203], [-0.045, 4.724, 11.203], [2.308, 3.336, 11.237], [-2.292, 9.664, 11.232], [-4.498, 4.817, 11.298], [2.344, 9.542, 11.374], [-2.335, 3.223, 11.373], [0.075, 0.354, 12.964], [-0.065, 6.669, 12.969], [-4.499, 6.54, 13.344], [2.252, 1.938, 13.728], [2.336, 7.879, 13.72], [6.675, 7.888, 13.722], [-2.244, 8.256, 13.717], [4.51, 5.441, 13.913], [1.593, 10.791, 14.849], [-1.556, 4.462, 14.862], [-4.482, 5.019, 15.862], [1.385, 4.96, 16.287], [-1.365, 11.251, 16.237], [4.485, 8.172, 16.638], [4.494, 4.284, 17.024], [-6.255, 7.893, 17.076], [-2.615, 7.957, 17.072], [-0.74, 1.964, 17.143], [0.838, 8.352, 17.22], [-8.045, 5.684, 18.707], [-0.858, 5.737, 18.784], [-4.385, 5.89, 19.093], [2.751, 6.136, 19.12], [6.281, 6.117, 19.036], [-2.721, 3.106, 19.629], [2.797, 9.478, 19.738], [1.135, 3.231, 19.707], [-1.055, 9.593, 19.778], [-4.441, 9.481, 20.158], [-2.59, 7.093, 21.665], [-6.303, 7.029, 21.521], [0.749, 7.219, 21.461], [4.545, 7.161, 21.643], [-0.721, 0.847, 21.33], [-2.582, 10.866, 22.61], [2.637, 4.456, 22.55], [0.894, 10.637, 22.451], [-4.476, 4.232, 22.447], [-0.916, 4.239, 22.288], [-0.941, 8.398, 24.312], [-4.465, 8.403, 24.146], [2.621, 8.127, 24.104], [-2.576, 1.817, 24.158], [0.88, 1.837, 24.062], [8.203, 5.495, 25.354], [4.481, 5.532, 25.284], [-6.224, 5.587, 25.033], [-2.715, 5.501, 24.995], [0.703, 5.55, 25.022]]}, "structure_relaxed_in_r2scan": {"lattice_angstrom": [[9.002, 6.324, 0.0], [-9.002, 6.324, 0.0], [-2.782, -0.008, 45.025]], "species": ["Tl", "Tl", "Tl", "Tl", "Tl", "Tl", "Tl", "Tl", "Tl", "Tl", "Tl", "Tl", "Te", "Tl", "Tl", "Te", "Te", "Tl", "Te", "Te", "Cd", "Cd", "Cd", "Cd", "Cd", "Cd", "Cd", "Se", "Se", "Se", "Se", "Te", "Te", "Te", "Te", "Cd", "Cd", "Cd", "Cd", "Se", "Cd", "Se", "Cd", "Se", "Cd", "Se", "Cd", "Cd", "Te", "Cd", "Te", "Cd", "Te", "Cd", "Te", "Se", "Cd", "Se", "Cd", "Se", "Cd", "Se", "Cd", "Cd", "Te", "Cd", "Te", "Cd", "Te", "Cd", "Te", "Se", "Cd", "Se", "Cd", "Se", "Cd", "Se", "Cd", "Cd", "Te", "Cd", "Te", "Cd", "Te", "Cd", "Te", "Se", "Cd", "Se", "Cd", "Se", "Cd", "Se", "Cd", "Cd", "Cd", "Cd", "Cd", "Te", "Te", "Te", "Te", "Se", "Se", "Se", "Cd", "Cd", "Se", "Cd", "Cd", "Cd", "Cd", "Cd", "Te", "Te", "Te", "Te", "Tl", "Tl", "Tl", "Te", "Tl", "Tl", "Tl", "Tl", "Tl", "Tl", "Tl", "Tl", "Tl", "Tl", "Tl", "Tl", "Tl", "Tl", "Tl", "Tl", "Tl", "Tl", "Tl", "Tl", "Tl", "Tl", "Tl", "Tl", "Tl", "Tl", "Tl", "Tl", "Tl", "Tl", "Tl", "Tl", "Tl", "Tl", "Tl", "Tl", "Tl", "Tl"], "cartesian_positions_angstrom": [[3.886, 9.925, -18.312], [5.317, 3.656, -18.23], [1.862, 3.54, -18.232], [-1.651, 3.504, -18.323], [0.024, 9.976, -17.874], [0.128, 0.747, -17.364], [-1.751, 7.244, -17.288], [1.877, 7.273, -17.286], [5.534, 7.16, -17.344], [-5.28, 7.217, -17.269], [2.336, 10.885, -15.657], [-2.238, 10.833, -15.508], [0.061, 4.899, -15.732], [3.27, 4.518, -15.262], [-3.148, 4.49, -15.31], [-2.217, 1.758, -13.794], [2.269, 1.814, -13.784], [0.063, 12.182, -13.76], [2.275, 8.133, -13.698], [-2.232, 8.089, -13.672], [0.044, 6.42, -13.302], [-4.543, 6.633, -13.006], [4.551, 6.628, -13.018], [2.22, 3.291, -11.381], [-2.187, 3.273, -11.411], [2.211, 9.619, -11.285], [-2.188, 9.617, -11.282], [4.517, 4.753, -11.178], [-4.486, 4.742, -11.19], [0.011, 4.803, -11.191], [0.011, 11.092, -11.06], [2.27, 1.627, -9.068], [-2.25, 1.637, -9.074], [2.273, 7.906, -9.029], [-2.26, 7.907, -9.024], [4.531, 6.224, -8.927], [-4.509, 6.214, -8.934], [0.005, 6.235, -8.925], [0.005, -0.042, -8.883], [-4.506, 4.728, -6.724], [2.247, 9.582, -6.768], [0.004, 11.057, -6.71], [-2.241, 9.584, -6.765], [0.005, 4.725, -6.724], [-2.251, 3.26, -6.773], [4.513, 4.73, -6.722], [2.261, 3.258, -6.774], [-4.501, 6.213, -4.5], [2.25, 7.905, -4.5], [0.0, 12.537, -4.5], [-2.25, 7.905, -4.5], [0.0, 6.213, -4.5], [6.751, 7.905, -4.5], [4.501, 6.213, -4.5], [-6.751, 7.905, -4.5], [-4.501, 4.744, -2.25], [2.25, 9.598, -2.25], [0.0, 11.068, -2.25], [-2.25, 9.598, -2.25], [0.0, 4.744, -2.25], [-2.25, 3.273, -2.25], [4.501, 4.744, -2.25], [2.25, 3.273, -2.25], [-4.501, 6.213, 0.0], [2.25, 7.905, 0.0], [0.0, 12.537, 0.0], [-2.25, 7.905, 0.0], [0.0, 6.213, 0.0], [6.751, 7.905, 0.0], [4.501, 6.213, 0.0], [-6.751, 7.905, 0.0], [-4.501, 4.744, 2.25], [2.25, 9.598, 2.25], [0.0, 11.068, 2.25], [-2.25, 9.598, 2.25], [0.0, 4.744, 2.25], [-2.25, 3.273, 2.25], [4.501, 4.744, 2.25], [2.25, 3.273, 2.25], [-4.501, 6.213, 4.5], [2.25, 7.905, 4.5], [0.0, 12.537, 4.5], [-2.25, 7.905, 4.5], [0.0, 6.213, 4.5], [6.751, 7.905, 4.5], [4.501, 6.213, 4.5], [-6.751, 7.905, 4.5], [-4.499, 4.735, 6.744], [2.252, 9.589, 6.764], [-0.009, 11.044, 6.716], [-2.258, 9.574, 6.767], [0.011, 4.718, 6.716], [-2.249, 3.262, 6.768], [4.503, 4.723, 6.703], [2.261, 3.249, 6.767], [4.505, 6.274, 8.867], [0.001, 12.528, 8.92], [0.003, 6.2, 8.921], [-4.498, 6.21, 8.977], [2.246, 1.578, 9.031], [-2.239, 7.901, 9.03], [-2.232, 1.611, 9.051], [2.237, 7.932, 9.04], [4.504, 4.787, 11.055], [0.049, 11.036, 11.16], [-0.046, 4.715, 11.164], [2.303, 3.331, 11.254], [-2.301, 9.649, 11.254], [-4.494, 4.796, 11.267], [2.34, 9.537, 11.378], [-2.33, 3.21, 11.396], [0.077, 0.346, 12.905], [-0.079, 6.671, 12.918], [-4.491, 6.486, 13.357], [2.267, 1.877, 13.686], [2.309, 7.866, 13.679], [6.721, 7.891, 13.717], [-2.26, 8.218, 13.699], [4.527, 5.491, 13.899], [1.571, 10.766, 14.866], [-1.525, 4.48, 14.912], [-4.488, 4.914, 15.823], [1.274, 4.614, 16.563], [-1.212, 10.909, 16.553], [4.474, 7.991, 16.655], [4.492, 4.197, 16.959], [-6.318, 7.77, 17.103], [-2.643, 7.783, 17.156], [-0.823, 1.685, 17.134], [0.836, 7.988, 17.082], [-8.057, 5.739, 19.018], [-0.932, 5.675, 18.969], [-4.492, 5.752, 19.07], [2.75, 5.972, 19.246], [6.241, 5.954, 19.141], [-2.771, 2.966, 19.553], [2.746, 9.316, 19.538], [1.06, 3.077, 19.743], [-0.98, 9.395, 19.728], [-4.482, 9.294, 20.014], [-2.676, 7.058, 21.686], [-6.264, 7.08, 21.714], [0.793, 7.222, 21.606], [4.548, 7.165, 21.76], [-0.798, 0.911, 21.504], [-2.607, 10.782, 22.367], [2.674, 4.413, 22.493], [0.928, 10.661, 22.318], [-4.51, 4.23, 22.321], [-0.864, 4.304, 22.288], [-0.995, 8.64, 24.36], [-4.397, 8.692, 24.371], [2.622, 8.441, 24.218], [-2.575, 2.143, 24.21], [0.932, 2.167, 24.265], [8.136, 5.694, 25.072], [4.546, 5.768, 25.079], [-6.204, 5.86, 25.032], [-2.704, 5.764, 24.967], [0.786, 5.816, 25.02]]}}], "notes_on_the_results": {"notes": ["in cells 1, 2 and 3 the two interfaces together are rich in the semiconductor's anions, as the search could choose among a face's endings and add atoms; a real contact with fewer to draw on could have another barrier", "at electron barriers under 0.14 eV the Fermi level is inside r²SCAN's own conduction band, whose electrons may hold the barrier up", "in all of its cells the two crystals have mixed, so the interface isn't abrupt: the barrier there is that of the mixed layer found, and not of the contact's own crystal and face, and the interface energy includes the heat of that reaction, as far as this thin cell and short search let it go", "the search could add or remove atoms at the chemical potentials given, as if from a reservoir, and the interface energy includes what that gained; had the two crystals been their only source, with pure elements left over or the alloy's proportions shifted, the same cells would give 0.46 J/m², or less if those elements reacted in turn"]}, "run_times": ["structure search with the learned potential PET-MAD, 4 runs (121 to 171 atoms): 614 to 846 s each on 16 vCPUs (AMD EPYC).", "r²SCAN relaxation in our DFT code (121 atoms): 627 s on 16 vCPUs (Intel Xeon).", "r²SCAN single point in our DFT code (121 atoms): 1,279 s on 16 vCPUs (Intel Xeon).", "r²SCAN relaxation in our DFT code, 3 runs (158 to 171 atoms): 316 to 854 s each on 60 vCPUs (Intel Xeon).", "r²SCAN single point in our DFT code, 3 runs (158 to 171 atoms): 206 to 544 s each on 60 vCPUs (AMD EPYC, Intel Xeon)."]}